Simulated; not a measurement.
{"material": "GaN with Li on 4.17% of the cation sites and P on 4.17% of the cation sites, stress-free", "wanted": "its permittivity, stiffness and piezoelectric constants", "series": ["GaN with 2 Li on cation sites and 2 X on cation sites, in a cell of 48 formula units, stress-free: the element X changes", "GaN with n Li on cation sites and n P on cation sites, in a cell of 48 formula units, stress-free: the number n changes"], "method": "Plane-wave PAW DFT in our DFT code, at 0 K, in a neutral periodic cell of 48 formula units, Ga44Li2P2N48, with a smooth cutoff centred at 570 eV (510 in HSE06). Structures were searched with the learned potential PET-MAD, and relaxed on the forces of r²SCAN+rVV10. The cations are in one fixed quasi-random arrangement. The cell's a and c are relaxed, and it keeps its hexagonal shape. Values in r²SCAN, PBEsol, LDA and HSE06 are each relaxed again in that functional, on its own lattice. Gaps are between the last filled and the first empty level on four k-points that include Γ, after a search for lower electronic states. Optical permittivities and Born charges are by perturbation theory, on k-points that our DFT code refines. The ions' harmonic response, the stiffness and the Berry phases are by finite differences on a shifted 2×2×2 k-mesh, and in HSE06 on those four points.", "definitions": "Permittivities are relative and at fixed strain, stiffnesses are at fixed field, and piezoelectric constants are the proper ones. All are those of one domain, with no part from moving walls, hopping defects or a change of phase. Axis 3 is c, from a cation to the anion that it bonds along c, and the tensors are averaged about it. d33f = e33/C33 and e31f = e31 − e33·C13/C33 are a clamped film's, kt² = e33²/(e33² + ε₀·ε33·C33), and the sound speed is the longitudinal one at open circuit. The effective polar frequency is that at which one vibration with all the Born charges' strength would give the ions' part of the permittivity. The shifts are means along axis 3, for a field or a strain along it, and linearity is tested only there. Coordinations are Hoppe's effective ones.", "known_errors": ["Mean errors of r²SCAN+rVV10 against measurements at room temperature, with marks that were set beforehand: undoped wurtzites' stiffness, 5% on 15 values (mark 10%); undoped wurtzites' piezoelectric constants, 17% on 6 values (mark 20%); undoped wurtzites' static permittivity, 8% on 5 values (mark 15%); d33 in wurtzite alloys other than AlScN, 57% on 4 values (mark 30%), which misses; their gain in d33, 37% on 6 changes with doping (mark 50%); wurtzites' optical permittivity, 12% on 11 values (mark 10%) and 37% on 5 changes with doping (mark 50%), which misses.", "For GaN alone, the sizes were off by these amounts: static permittivity +0 to +1% (2 values); stiffness −2 to +5% (5 values); optical permittivity +1% (1 value).", "Most alloys' measured values are films' or resonators', and laboratories differ by up to about half, so that error may not all be the method's. Strained films, GaN's piezoelectric constants and hosts other than AlN, GaN and ZnO weren't checked against measurements.", "Against denser k-meshes, in three alloys, the semilocal permittivities, stiffnesses and e33 moved by 0.2% at most, and the shears' e by under 2%.", "In 8 polar cells VASP, along our DFT code's patterns of shifts, differed on average by 12.6% in the ions' part of ε33, 1.2% in e33 and 0.3% in C33.", "In 12 nitride alloys, the standard deviation between two or three quasi-random arrangements was 0 to 8% in e33, 1 to 12% in d33f and 0 to 5% in ε33."], "phases": {"wurtzite": {"static_permittivity_33": {"r²SCAN+rVV10": 10.91, "r²SCAN": 11.02, "PBEsol": 11.6, "LDA": 11.11, "HSE06": 10.69}, "static_permittivity_11": {"r²SCAN+rVV10": 9.95, "r²SCAN": 10.04, "PBEsol": 10.57, "LDA": 10.15, "HSE06": 9.7}, "optical_permittivity_33": {"r²SCAN+rVV10": 5.49, "r²SCAN": 5.48, "PBEsol": 5.99, "LDA": 5.79, "HSE06": 5.16}, "optical_permittivity_11": {"r²SCAN+rVV10": 5.34, "r²SCAN": 5.33, "PBEsol": 5.8, "LDA": 5.62, "HSE06": 5.03}, "e33_C_per_m2": {"r²SCAN+rVV10": 0.77, "r²SCAN": 0.7, "PBEsol": 0.73, "LDA": 0.8, "HSE06": 0.74}, "e31_C_per_m2": {"r²SCAN+rVV10": -0.43, "r²SCAN": -0.39, "PBEsol": -0.42, "LDA": -0.46, "HSE06": -0.4}, "e15_C_per_m2": {"r²SCAN+rVV10": -0.3, "r²SCAN": -0.27, "PBEsol": -0.28, "LDA": -0.31, "HSE06": -0.28}, "d33_pm_per_V": {"r²SCAN+rVV10": 2.7, "r²SCAN": 2.5, "PBEsol": 2.8, "LDA": 2.8, "HSE06": 2.6}, "d31_pm_per_V": {"r²SCAN+rVV10": -1.4, "r²SCAN": -1.3, "PBEsol": -1.5, "LDA": -1.5, "HSE06": -1.4}, "d15_pm_per_V": {"r²SCAN+rVV10": -3.2, "r²SCAN": -2.8, "PBEsol": -3.2, "LDA": -3.4, "HSE06": -2.9}, "d33f_pm_per_V": {"r²SCAN+rVV10": 2.01, "r²SCAN": 1.85, "PBEsol": 2.02, "LDA": 2.06, "HSE06": 1.94}, "e31f_C_per_m2": {"r²SCAN+rVV10": -0.62, "r²SCAN": -0.56, "PBEsol": -0.6, "LDA": -0.66, "HSE06": -0.58}, "thickness_coupling_kt2_percent": {"r²SCAN+rVV10": 1.6, "r²SCAN": 1.3, "PBEsol": 1.4, "LDA": 1.6, "HSE06": 1.5}, "C33_GPa": {"r²SCAN+rVV10": 383, "r²SCAN": 378, "PBEsol": 361, "LDA": 387, "HSE06": 380}, "C11_GPa": {"r²SCAN+rVV10": 346, "r²SCAN": 343, "PBEsol": 326, "LDA": 347, "HSE06": 348}, "C12_GPa": {"r²SCAN+rVV10": 130, "r²SCAN": 125, "PBEsol": 121, "LDA": 131, "HSE06": 126}, "C13_GPa": {"r²SCAN+rVV10": 94, "r²SCAN": 90, "PBEsol": 89, "LDA": 96, "HSE06": 92}, "C44_GPa": {"r²SCAN+rVV10": 93, "r²SCAN": 94, "PBEsol": 88, "LDA": 92, "HSE06": 97}, "sound_speed_along_c_km_per_s": {"r²SCAN+rVV10": 8.12, "r²SCAN": 8.08, "PBEsol": 7.9, "LDA": 8.07, "HSE06": 8.11}, "gap_eV": {"r²SCAN+rVV10": 2.07, "r²SCAN": 2.06, "PBEsol": 1.6, "LDA": 1.82, "HSE06": 2.96}, "lattice_constants_A": {"r²SCAN+rVV10": [3.165, 5.156], "r²SCAN": [3.172, 5.168], "PBEsol": [3.171, 5.169], "LDA": [3.141, 5.123], "HSE06": [3.173, 5.16]}, "what_explains_them_in_r²SCAN+rVV10": {"c_over_a": 1.629, "mean_u": 0.3767, "least_and_most_buckling_of_a_column_A": [0.56, 0.79], "volume_per_cation_site_A3": 22.37, "density_g_per_cm3": 5.902, "by_element": {"Ga": {"coordination": 3.9, "bond_A": 1.938, "bader_charge_e": 1.67, "born_charge_11_33_e": [2.65, 2.78], "shift_against_N_pm_per_MV_per_cm": 0.25, "shift_against_N_pm_per_percent_of_strain": 0.84}, "Li": {"coordination": 3.9, "bond_A": 2.018, "bader_charge_e": 0.87, "born_charge_11_33_e": [0.94, 1.02], "shift_against_N_pm_per_MV_per_cm": 0.21, "shift_against_N_pm_per_percent_of_strain": 0.69}, "P": {"coordination": 4.0, "bond_A": 1.687, "bader_charge_e": 3.46, "born_charge_11_33_e": [3.52, 3.52], "shift_against_N_pm_per_MV_per_cm": 0.1, "shift_against_N_pm_per_percent_of_strain": 0.34}, "N": {"coordination": 3.8, "bond_A": 1.917, "bader_charge_e": -1.71, "born_charge_11_33_e": [-2.62, -2.74]}}, "largest_shear_stress_that_the_held_shape_leaves_GPa": 0.3, "effective_polar_frequency_11_33_per_cm": [539, 520], "ions'_part_of_the_permittivity_33": {"linear": 5.42, "between fields of ±1 MV/cm": 5.42}, "with_the_ions_clamped": {"e33_C_per_m2": -0.84, "C33_GPa": 464}, "ions'_part_of_e33_C_per_m2": {"linear": 1.61, "between strains of ±0.5%": 1.61}}}}, "changes": {"from": "GaN, stress-free", "the wurtzite phase's static permittivity along c": {"r²SCAN+rVV10": 0.37, "r²SCAN": 0.39, "PBEsol": 0.41, "LDA": 0.41, "HSE06": 0.41, "methods_agree_on_the_sign": "yes"}, "the wurtzite phase's e33, in C/m²": {"r²SCAN+rVV10": -0.02, "r²SCAN": -0.03, "PBEsol": -0.02, "LDA": -0.01, "HSE06": -0.03, "methods_agree_on_the_sign": "too close to tell"}, "the wurtzite phase's d33 with its plane clamped, in pm/V": {"r²SCAN+rVV10": 0.05, "r²SCAN": 0.03, "PBEsol": 0.06, "LDA": 0.08, "HSE06": 0.02, "methods_agree_on_the_sign": "too close to tell"}, "the wurtzite phase's thickness coupling kt², in %": {"r²SCAN+rVV10": 0.0, "r²SCAN": -0.1, "PBEsol": -0.1, "LDA": -0.1, "HSE06": -0.1, "methods_agree_on_the_sign": "too close to tell"}, "the wurtzite phase's C33, in GPa": {"r²SCAN+rVV10": -21, "r²SCAN": -21, "PBEsol": -21, "LDA": -22, "HSE06": -21, "methods_agree_on_the_sign": "yes"}}, "r²SCAN+rVV10_structure_of_the_wurtzite_phase": {"cell_A": [[9.495, 0.0, 0.0], [0.0, 10.964, 0.0], [0.0, 0.0, 10.313]], "fractional_positions": {"Ga": "0.0006 0.9996 0.0004; 0.1686 0.2500 0.9983; 0.9994 0.1669 0.2502; 0.1695 0.4154 0.2494; 0.0060 0.9995 0.5007; 0.1735 0.2442 0.5020; 0.0005 0.1669 0.7503; 0.1693 0.4149 0.7447; 0.0021 0.4987 0.9979; 0.1680 0.7502 0.9985; 0.0016 0.6640 0.2523; 0.1683 0.9177 0.2553; 0.9987 0.5013 0.5048; 0.1631 0.7525 0.5033; 0.9990 0.6664 0.7505; 0.1697 0.9189 0.7492; 0.3338 0.9997 0.9978; 0.5008 0.2536 0.9974; 0.3352 0.1659 0.2524; 0.4939 0.4192 0.2502; 0.4930 0.2443 0.5078; 0.3378 0.1638 0.7489; 0.3371 0.4980 0.9953; 0.5028 0.7477 0.9957; 0.3329 0.6619 0.2506; 0.5018 0.9200 0.2556; 0.4987 0.7529 0.4988; 0.3348 0.6665 0.7445; 0.4970 0.9185 0.7477; 0.6661 0.0006 0.9993; 0.8326 0.2496 0.9990; 0.6657 0.1688 0.2517; 0.8359 0.4177 0.2516; 0.6606 0.0002 0.5025; 0.8326 0.2481 0.5027; 0.6625 0.1688 0.7493; 0.8288 0.4172 0.7489; 0.6642 0.5003 0.9933; 0.8307 0.7492 0.9979; 0.8296 0.9205 0.2544; 0.6645 0.4995 0.5031; 0.8353 0.7543 0.4983; 0.6675 0.6646 0.7465; 0.8335 0.9179 0.7497", "Li": "0.3329 0.9995 0.5016; 0.5024 0.4163 0.7464", "P": "0.3304 0.5023 0.5016; 0.6664 0.6654 0.2517", "N": "0.9978 0.9976 0.1891; 0.1662 0.2503 0.1881; 0.0015 0.1697 0.4384; 0.1849 0.4297 0.4434; 0.0000 0.0004 0.6895; 0.1674 0.2494 0.6884; 0.0003 0.1668 0.9395; 0.1690 0.4177 0.9336; 0.0019 0.4994 0.1890; 0.1688 0.7484 0.1892; 0.9979 0.6648 0.4384; 0.1620 0.9104 0.4371; 0.0006 0.4990 0.6905; 0.1655 0.7491 0.6903; 0.9988 0.6669 0.9415; 0.1655 0.9155 0.9404; 0.3355 0.9972 0.1869; 0.5024 0.2548 0.1900; 0.3338 0.1730 0.4336; 0.4776 0.4321 0.4440; 0.3329 0.9987 0.6965; 0.4995 0.2470 0.6887; 0.3346 0.1672 0.9411; 0.5019 0.4184 0.9447; 0.3313 0.5007 0.1852; 0.5196 0.7364 0.1960; 0.3324 0.6486 0.4432; 0.5048 0.9106 0.4362; 0.3234 0.5059 0.6594; 0.5019 0.7485 0.6846; 0.3348 0.6657 0.9352; 0.5016 0.9133 0.9412; 0.6663 0.0014 0.1879; 0.8318 0.2532 0.1884; 0.6647 0.1695 0.4390; 0.8326 0.4163 0.4380; 0.6674 0.9992 0.6904; 0.8337 0.2501 0.6900; 0.6669 0.1663 0.9391; 0.8334 0.4177 0.9405; 0.6666 0.5202 0.1988; 0.8118 0.7390 0.1965; 0.6674 0.6654 0.4151; 0.8325 0.9198 0.4399; 0.6730 0.5049 0.6828; 0.8336 0.7512 0.6855; 0.6680 0.6665 0.9356; 0.8335 0.9151 0.9407"}}, "run_times": ["one phase's search with PET-MAD, and its r²SCAN+rVV10 relaxations in our DFT code, 2 runs (96 atoms): 106 to 153 s each on 8 vCPUs (Intel Xeon).", "r²SCAN+rVV10 relaxations and responses to fields and strains, for 1 phase, in our DFT code (96 atoms): 119 s on one H100.", "the phases relaxed again in r²SCAN, in our DFT code, with steps from PET-MAD (96 atoms): 90 s on 8 vCPUs (Intel Xeon).", "r²SCAN relaxations and responses to fields and strains, for 1 phase, in our DFT code (96 atoms): 78 s on one H100.", "the phases relaxed again in PBEsol, in our DFT code, with steps from PET-MAD (96 atoms): 71 s on 8 vCPUs (Intel Xeon).", "PBEsol relaxations and responses to fields and strains, for 1 phase, in our DFT code (96 atoms): 74 s on one H100.", "the phases relaxed again in LDA, in our DFT code, with steps from PET-MAD (96 atoms): 41 s on 8 vCPUs (AMD EPYC).", "LDA relaxations and responses to fields and strains, for 1 phase, in our DFT code (96 atoms): 70 s on one H100.", "HSE06 relaxations and responses to fields and strains, for 1 phase, in our DFT code (96 atoms): 209 s on one H100."]}